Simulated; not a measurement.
{"formula": "CuS3Br", "space_group": "Pmna", "property": "electric field gradients and quadrupole couplings", "method": {"name": "r²SCAN", "program": "dft", "known_error": "In our tests on 74 crystals, 83 quadrupole couplings of various elements lay typically 10% from the measured ones, and within 25% four times in five, though small ones can be far off."}, "notes": ["The gradients are for atoms at rest. Vzz is the tensor's principal value of largest size. A coupling is the size of eQVzz/h, for the isotope's tabulated quadrupole moment Q (Stone, IAEA, INDC(NDS)-0833, 2021). A site's number counts its element's sites in the structure's order.", "The remaining notes are on the crystal's structure and ground state.", "r²SCAN binds monovalent Cu in halides too weakly against divalent Cu and the metal, by 0.3 to 0.5 eV for each Cu atom in our tests against measurement. So it makes the real CuCl, CuBr and CuI unstable, and halides with less Cu too stable.", "r²SCAN puts Cu's and Ag's filled d levels too high, so such a compound's gap is typically 0.6 to 1.1 eV too narrow, and can close."], "structure": {"cell": {"a": 13.243, "b": 4.669, "c": 7.333}, "sites": [["Cu", "4g", 0.25, 0.3024, 0.25], ["S", "4h", 0, 0.3435, 0.2445], ["S", "8i", 0.1222, 0.43, 0.8602], ["Br", "4e", 0.3193, 0, 0]], "relaxed_in": "r²SCAN", "starting_structure": "a guess, made by putting other elements into another crystal's structure, and relaxing or resizing it with learned potentials"}, "values": {"sites": {"Cu": {"Vzz_1e21_V_per_m2": -2.25, "asymmetry": 0.37, "Vzz_axis": "at 34° to its shortest bond (to S)", "isotope": "63Cu", "quadrupole_coupling_size_MHz": 11.9, "highest_NQR_line_MHz": 6.11}, "S1": {"Vzz_1e21_V_per_m2": -28.8, "asymmetry": 0.47, "isotope": "33S", "quadrupole_coupling_size_MHz": 48.4, "highest_NQR_line_MHz": 25.1}, "S2": {"Vzz_1e21_V_per_m2": -23.7, "asymmetry": 0.42, "isotope": "33S", "quadrupole_coupling_size_MHz": 39.8, "highest_NQR_line_MHz": 20.5}, "Br": {"Vzz_1e21_V_per_m2": 22.3, "asymmetry": 0.14, "isotope": "79Br", "quadrupole_coupling_size_MHz": 166, "highest_NQR_line_MHz": 83.4}}}, "ground_state": {"method": "r²SCAN", "program": "dft", "energy_above_hull_meV_per_atom": 42, "magnetic_order": "none"}, "notes_on_the_results": {"notes": ["By Löwdin's projections, Cu's d orbitals hold 9.79 electrons, and dxy + dx²−y² − (dxz + dyz)/2 − dz² is +0.02, with z along the axis of Vzz. These counts move charge from anions to cations, so they compare only between sites with like neighbours, and to about 0.03 electron. A positive imbalance makes Vzz more positive, but uneven p orbitals, which aren't counted, often outweigh it."]}, "run_times": {"this_property": ["r²SCAN single point with electric field gradients (20 atoms, 120 k-points): 14 s on 16 vCPUs (Intel Xeon).", "r²SCAN single point (20 atoms, 120 k-points): 21 s on 16 vCPUs (Intel Xeon).", "Together these used 9.3 vCPU-minutes."]}}